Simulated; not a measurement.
{"formula": "Ti7O13", "space_group": "P-1", "property": "a calculation that gave no result", "of": {"calculation": "a slab", "settings": {"faces": 3, "most_electrons": 3000, "hybrid_electrons": 1200, "states": true, "thickness": 12, "hybrid": true}, "face": "(0 1 -2)"}, "method": {"name": "a slab, for the crystal as relaxed in r²SCAN+U (U = 1.4 eV on Ti)", "program": "dft"}, "notes": ["The remaining notes are on the crystal's structure and ground state.", "r²SCAN+U can choose the wrong magnetic order, or give one to a crystal that really has none.", "A U can give moments to a compound with one d electron that really has none, as it does the metal SrVO₃, and VO₂, whose ions really pair."], "caution": "The crystal's structure or ground state is in some doubt; see the notes after the results.", "structure": {"cell": {"a": 5.585, "b": 7.147, "c": 11.329, "alpha": 83.6, "beta": 89.39, "gamma": 71.47}, "sites": [["Ti", "1a", 0, 0, 0], ["Ti", "1c", 0, 0.5, 0], ["Ti", "2i", 0.2062, 0.2871, 0.5573], ["Ti", "2i", 0.2132, 0.7857, 0.5538], ["Ti", "2i", 0.2093, 0.4919, 0.2948], ["Ti", "2i", 0.215, 0.9963, 0.292], ["Ti", "2i", 0.3903, 0.2597, 0.8536], ["Ti", "2i", 0.3901, 0.7609, 0.8574], ["O", "2i", 0.0406, 0.4186, 0.8274], ["O", "2i", 0.0467, 0.5775, 0.5909], ["O", "2i", 0.1184, 0.7256, 0.9442], ["O", "2i", 0.132, 0.7357, 0.3773], ["O", "2i", 0.149, 0.8675, 0.7053], ["O", "2i", 0.2031, 0.0416, 0.4697], ["O", "2i", 0.2419, 0.9046, 0.1419], ["O", "2i", 0.291, 0.0273, 0.8944], ["O", "2i", 0.3153, 0.217, 0.2487], ["O", "2i", 0.3725, 0.3261, 0.011], ["O", "2i", 0.4372, 0.1844, 0.6858], ["O", "2i", 0.4529, 0.3464, 0.44], ["O", "2i", 0.5082, 0.4955, 0.7954]], "relaxed_in": "r²SCAN+U (U = 1.4 eV on Ti)", "starting_structure": "a measured one from the Crystallography Open Database"}, "ground_state": {"method": "r²SCAN+U", "program": "dft", "energy_above_hull_meV_per_atom": 3, "magnetic_order": "ferrimagnetic", "kind_of_order_is_decided_in_this_method": false}, "notes_on_the_results": {"notes": ["The slab of (0 1 -2) gave no values. A run needed more time or memory than it was given.", "The remaining notes are on the crystal's structure and ground state.", "The magnetic order is undecided, since the lowest states are too close to rank with confidence."]}, "run_times": {"this_calculation": ["The learned potential PET-OMat, first guess at the structure, which DFT may not use (40 atoms): 14 s on 4 vCPUs (AMD EPYC).", "The learned potential PET-OMat, screening and relaxations of candidate slabs, 6 runs: from 10 s (at most 96 atoms) to 8.1 min (at most 200 atoms, 11 faces) on 16 vCPUs (AMD EPYC), summing to 21 min.", "r²SCAN+U relaxation in a fixed cell, 4 runs (spin-polarised): from 4.3 min (40 atoms, 96 k-points, 8 steps) to 31 min (160 atoms, 4 k-points, cell with vacuum, 14 steps) on 16 vCPUs (AMD EPYC), summing to 62 min.", "r²SCAN+U relaxation in a fixed cell (160 atoms, 8 k-points, spin-polarised, cell with vacuum, 14 steps): 25 min on 32 vCPUs (AMD EPYC).", "r²SCAN+U single point, 5 runs (spin-polarised): from 97 s (40 atoms, 96 k-points) to 7.3 min (160 atoms, 9 k-points, cell with vacuum) on 16 vCPUs (AMD EPYC), summing to 23 min.", "r²SCAN+U single point, with its SCF unconverged, 2 runs (200 atoms, 12 k-points, spin-polarised, cell with vacuum): 3.6 to 5.9 h each on 32 vCPUs (Intel Xeon).", "r²SCAN+U single point, out of memory (200 atoms, 12 k-points, spin-polarised, cell with vacuum): 42 s on 32 vCPUs (Intel Xeon).", "r²SCAN+U single point with band energies, 2 runs (40 atoms, bands at 1 k-point, spin-polarised): 27 s (18 k-points) and 55 s (48 k-points) on 16 vCPUs (AMD EPYC).", "HSE06 single point with band energies (40 atoms, 18 k-points, bands at 5 k-points, spin-polarised): 4.0 min on 16 vCPUs (AMD EPYC).", "Together these used 346 vCPU-hours."]}}